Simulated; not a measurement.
{"formula": "Cu2P7", "space_group": "C2/m", "property": "doping limits", "method": {"name": "r²SCAN supercells of the charged native defects, at one k-point, corrected for their size, and set against HSE06's band edges", "program": "VASP 6.6.1, with our DFT code for the band edges and the permittivity, and pydefect 0.10.1 for the correction", "known_error": "Where two crystals' limits differed by 0.75 eV or more, the one with the lower value had reached the higher measured carrier density in 26 of 26 p-type pairs, mostly against three oxides, and 36 of 47 n-type ones, and in wide gaps the limits can be too hopeful by 0.7 eV or more."}, "notes": ["A limit is the Fermi level at which the first of these native defects costs nothing, and says nothing of whether a dopant dissolves or is shallow."], "values": {"host_band_gap_eV": 1.29, "p_type_limit_above_valence_band_eV": -0.46, "n_type_limit_below_conduction_band_eV": -0.13, "growth_for_these_limits": "the best for each doping"}, "structure": {"cell": {"a": 12.646, "b": 7.243, "c": 14.646, "beta": 107.51}, "sites": [["Cu", "4i", 0.0337, 0, 0.3557], ["Cu", "4i", 0.1562, 0, 0.9669], ["Cu", "4i", 0.2813, 0, 0.5732], ["Cu", "4i", 0.3809, 0, 0.2061], ["P", "4i", 0.1042, 0, 0.796], ["P", "4i", 0.2233, 0, 0.4074], ["P", "4i", 0.3462, 0, 0.0442], ["P", "4i", 0.472, 0, 0.6445], ["P", "8j", 0.0192, 0.2538, 0.5781], ["P", "8j", 0.0924, 0.2646, 0.0181], ["P", "8j", 0.1195, 0.3425, 0.1692], ["P", "8j", 0.2017, 0.2422, 0.6225], ["P", "8j", 0.2053, 0.2346, 0.7758]], "relaxed_in": "r²SCAN", "starting_structure": "a calculated one from the Materials Project"}, "ground_state": {"method": "r²SCAN", "program": "our DFT code", "energy_above_hull_meV_per_atom": 0, "magnetic_order": "none"}, "notes_on_the_results": {"notes": ["The limits are from vacancies of Cu and P; interstitial Cu and P; the antisites Cu on P and P on Cu. Of the sites of Cu and P, only three each were calculated. Net charges are in brackets, with any spin. The elements' usual charges are no guide here, so each is taken with its electrons paired at growing charges of both signs, up to one that is too great for it, and beyond 4 only as far as its ions' full charges lead. Unpaired electrons are tried where one of those states has a level for them. A listed state needn't be the defect's stable one anywhere in the gap, and at a high charge may include carriers that the host traps beside it. A defect that rebuilds its bonds in a way that wasn't calculated may cost less, which would make a limit too hopeful. The supercell has 108 atoms, and its images lie 12.6 Å apart. There, at one mean-value k-point, away from Γ, VASP relaxed 132 defect structures with PBEsol, and then, with r²SCAN, each defect's best at each charge that it held. A relaxation stops, often at its first step in the second functional, once it is predicted to gain under 4 meV more in the first or 8 meV in the second, and that gain is counted. One that runs out of steps may have up to 50 meV left. The size correction (after Kumagai and Oba) uses a static permittivity of 12.8 to 13.3 by axis.", "Aligned by the mean electrostatic potential, HSE06's valence-band top lies 0.43 eV below r²SCAN's, and its conduction-band bottom 0.04 eV above r²SCAN's, whose gap is 0.82 eV with the supercell's settings. The chemical potentials are bounded by the crystal's competing phases, calculated in our DFT code with r²SCAN at 0 K. Any lower form of its own formula is ignored.", "p-type limit: −0.46 eV, counted from the valence-band top into the gap, and so inside the band. Only with the Fermi level there would interstitial Cu (+) cost nothing. This is in the growth that favours p-type doping most, with chemical potentials, counted from the elements at 0 K, of −0.58 eV for Cu and −0.03 eV for P, in equilibrium with solid CuP₁₀ from the Materials Project.", "In that growth, with the Fermi level at the valence-band top, the formation energies, in the order in which the donors would pin it, are 0.46 eV for interstitial Cu (+), 1.98 eV for P on Cu (3+, spin 1/2), 1.35 eV for P on Cu (2+), 0.87 eV for the P vacancy (+), 3.15 eV for interstitial P (3+), 4.26 eV for P on Cu (4+), 2.60 eV for interstitial P (2+, spin 1/2), 1.53 eV for interstitial P (+), 1.62 eV for P on Cu (+, spin 1/2), 3.61 eV for Cu on P (2+) and 3.12 eV for Cu on P (+, spin 1/2). Where a defect costs more at a greater charge, by these energies it never takes that charge with the Fermi level in the gap. Interstitial Cu (+) has 4 P at 2.26 to 2.42 Å and 1 Cu at 2.43 Å, and one Cu atom has moved 1.2 Å away from it.", "n-type limit: −0.13 eV, counted from the conduction-band bottom into the gap, and so inside the band. Only with the Fermi level there would the Cu vacancy (−) cost nothing. By HSE06's edges that is too near the edge to tell whether n-type doping is hindered. This is in the growth that favours n-type doping most, with chemical potentials, counted from the elements at 0 K, of −0.26 eV for Cu and −0.12 eV for P, in equilibrium with solid CuP₂ from the Materials Project.", "In that growth, with the Fermi level at the conduction-band bottom, the formation energies, in the order in which the acceptors would pin it, are 0.13 eV for the Cu vacancy (−), 0.28 eV for Cu on P (2−), 1.03 eV for the P vacancy (3−), 1.01 eV for the P vacancy (2−, spin 1/2), 0.71 eV for Cu on P (−, spin 1/2), 0.83 eV for interstitial Cu (−), 4.50 eV for P on Cu (4−), 3.56 eV for interstitial P (3−), 3.65 eV for P on Cu (3−, spin 1/2), 2.63 eV for P on Cu (2−), 2.87 eV for interstitial P (2−, spin 1/2), 1.51 eV for the P vacancy (−), 1.97 eV for interstitial P (−) and 2.42 eV for P on Cu (−, spin 1/2). Where a defect costs more at a greater charge, by these energies it never takes that charge with the Fermi level in the gap. Around the Cu vacancy (−), its 4 nearest P (at first 2.26 to 2.41 Å away) move by under 0.05 Å on average.", "The Cu vacancy (+), the P vacancy (3+), the P vacancy (2+), interstitial Cu (3+), interstitial Cu (2+), Cu on P (4+) and Cu on P (3+) are left out, since each doesn't hold that charge here, and takes electrons from the valence band or from distant atoms. The Cu vacancy (3−), the Cu vacancy (2−), interstitial Cu (3−), interstitial Cu (2−), Cu on P (4−) and Cu on P (3−) are left out, since each doesn't hold that charge here, and gives electrons to the conduction band or to distant atoms. Whether a defect holds a charge was tested only in PBEsol or r²SCAN, so a state that is left out might be held with the Fermi level between r²SCAN's band edge and HSE06's. The p-type limit lies beyond r²SCAN's own band edge, so such a state could pin the Fermi level sooner. A hole or an electron in a wide orbital that is made of a band's own states is taken to move with that band's edge from r²SCAN to HSE06. The formation energies above include that change, which is 1.71 eV for interstitial P (3+), 1.28 eV for interstitial P (2+, spin 1/2), 1.71 eV for Cu on P (2+), 1.28 eV for Cu on P (+, spin 1/2), 1.71 eV for P on Cu (4+), 0.43 eV for P on Cu (3+, spin 1/2), 0.18 eV for interstitial P (3−), 0.04 eV for interstitial P (2−, spin 1/2), 0.09 eV for P on Cu (2−), 0.09 eV for P on Cu (4−) and 0.04 eV for P on Cu (3−, spin 1/2).", "The remaining notes are on the crystal's structure and ground state.", "At its size, the gap in r²SCAN is typically 20 to 40% too narrow, by our tests, and can be under half the real one."]}, "run_times": {"this_property": ["Our DFT code, r²SCAN single point (36 atoms, 15 k-points): 27 s on 4 vCPUs (Intel Xeon Platinum 8223CL).", "Our DFT code, HSE06 single point with band energies (36 atoms, 30 k-points, bands at 1 k-point): 8.2 min on 32 vCPUs (Intel Xeon).", "Our DFT code, r²SCAN single point with band energies (36 atoms, 32 k-points, bands at 4 k-points): 19 s on 4 vCPUs (AMD EPYC 9R45).", "Our DFT code, r²SCAN DFPT Γ-point phonons, permittivity and Born charges with their ground state (36 atoms, 64 k-points, further k-points of its own for the field's response): 10 min on 16 vCPUs (Intel Xeon 6975P-C).", "pydefect, finite-size charge corrections, 158 runs: 2 to 5 s each on 4 vCPUs, summing to 6.3 min.", "Its runs, timed or not, include those on the perfect crystal, and any on an element, but not those behind its hull of competing phases."]}}